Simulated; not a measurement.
{"formula": "Cs4PbU3O12", "space_group": "Im-3m", "property": "electric field gradients and quadrupole couplings", "method": {"name": "r²SCAN", "program": "dft", "known_error": "In our tests on 74 crystals, 83 quadrupole couplings of various elements lay typically 10% from the measured ones, and within 25% four times in five, though small ones can be far off."}, "notes": ["The gradients are for atoms at rest. Vzz is the tensor's principal value of largest size. A coupling is the size of eQVzz/h, for the isotope's tabulated quadrupole moment Q (Stone, IAEA, INDC(NDS)-0833, 2021). A site's number counts its element's sites in the structure's order. The gradients are calculated with harder PAW data than usual, which can change the gradients at elements other than U by about a tenth.", "Spin–orbit coupling is left out, which can move the gradients at and beside Pb and U. In our tests it moved some heavy elements' by next to nothing, and Bi's in Bi₂Se₃ by over half.", "The remaining notes are on the crystal's structure and ground state.", "Where empty 5f levels set the gap, that in r²SCAN can be far narrower than a hybrid functional's, and we haven't tested it against measurement.", "With spin–orbit coupling a gap in r²SCAN is usually too narrow, so it needn't be nearer the real one than the gap without."], "values": {"sites": {"Cs": {"Vzz_1e21_V_per_m2": 7.27, "asymmetry": 0.0, "isotope": "133Cs", "quadrupole_coupling_size_MHz": 0.603, "highest_NQR_line_MHz": 0.129}, "Pb": {"Vzz_1e21_V_per_m2": 0.0}, "U": {"Vzz_1e21_V_per_m2": 32.4, "asymmetry": 0.0, "Vzz_axis": "along ⟨100⟩ (towards a neighbouring O)"}, "O1": {"Vzz_1e21_V_per_m2": 3.06, "asymmetry": 0.0, "isotope": "17O", "quadrupole_coupling_size_MHz": 1.89, "highest_NQR_line_MHz": 0.567}, "O2": {"Vzz_1e21_V_per_m2": 3.52, "asymmetry": 0.0, "isotope": "17O", "quadrupole_coupling_size_MHz": 2.18, "highest_NQR_line_MHz": 0.654}}}, "structure": {"cell": {"a": 8.914}, "sites": [["Cs", "8c", 0.25, 0.25, 0.25], ["Pb", "2a", 0, 0, 0], ["U", "6b", 0, 0.5, 0.5], ["O", "12d", 0.25, 0, 0.5], ["O", "12e", 0.284, 0, 0]], "relaxed_in": "r²SCAN", "starting_structure": "a calculated one from the Alexandria database"}, "ground_state": {"method": "r²SCAN", "program": "dft", "energy_above_hull_meV_per_atom": 15, "magnetic_order": "none"}, "notes_on_the_results": {"notes": ["Among the atoms of U, Vzz lies along 3 different directions."]}, "run_times": {"this_property": ["r²SCAN single point with electric field gradients (20 atoms, 5×5×5 k-mesh, 800 eV cutoff): 3.5 min on 4 vCPUs (Intel Xeon)."]}}